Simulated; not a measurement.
{"formula": "Bi2Sb2S3", "space_group": "R-3m", "property": "Raman spectrum", "method": {"name": "harmonic modes at Γ, from force constants by displacements in r²SCAN+rVV10", "program": "The DFT code, with our own scripts for the modes and their symmetries", "known_error": "In our tests on 8 metals, half of 23 measured Raman lines were met within 2.1%, but three were 13 to 15% off."}, "notes": ["Only a few kinds of bond are examined in naming a mode's motion, so it may also stretch others.", "The lines' areas aren't calculated.", "The k-points can move a metal's low modes far: in our tests a denser mesh raised one by half in one metal, and made a large imaginary one real in another.", "The vibrations are calculated without spin–orbit coupling, which can shift them with such heavy atoms.", "The remaining notes are on the crystal's structure and ground state.", "The ground state's two gaps alone don't show whether spin–orbit coupling has inverted the bands."], "caution": "Some of these results are doubtful; see the notes after them.", "structure": {"cell": {"a": 4.106, "c": 39.88}, "sites": [["Bi", "6c", 0, 0, 0.2882], ["Sb", "6c", 0, 0, 0.1467], ["S", "3a", 0, 0, 0], ["S", "6c", 0, 0, 0.4135]], "relaxed_in": "r²SCAN+rVV10", "starting_structure": "a calculated one, made by putting other elements into a structure from the Materials Project or the Crystallography Open Database and relaxing it with the learned potential PET-OMat"}, "values": {"lines_allowed_by_symmetry": 6, "strongest_line_cm-1": null, "strongest_line_percent_of_area": null, "strongest_line_efficiency_1e-9_per_cm_per_sr": null, "total_efficiency_1e-9_per_cm_per_sr": null, "lines": [{"frequency_cm-1": 41, "symmetry": "Eg", "kinetic_energy_and_motion": "Bi 94%"}, {"frequency_cm-1": 78, "symmetry": "A1g", "kinetic_energy_and_motion": "Bi 87%"}, {"frequency_cm-1": 168, "symmetry": "Eg", "kinetic_energy_and_motion": "Sb 100%; stretches Sb–Sb"}, {"frequency_cm-1": 200, "symmetry": "Eg", "kinetic_energy_and_motion": "S 94%; stretches Bi–S"}, {"frequency_cm-1": 201, "symmetry": "A1g", "kinetic_energy_and_motion": "Sb 100%; stretches Sb–Sb"}, {"frequency_cm-1": 250, "symmetry": "A1g", "kinetic_energy_and_motion": "S 87%"}], "optical_modes_by_where_symmetry_allows_them": {"Raman": "3A1g + 3Eg", "infrared": "3A2u + 3Eu"}}, "ground_state": {"method": "r²SCAN+rVV10", "program": "dft", "energy_above_hull_meV_per_atom": 36, "magnetic_order": "none"}, "notes_on_the_results": {"notes": ["In r²SCAN+rVV10 the crystal has no gap, so any laser would be in resonance.", "A separate calculation of its harmonic spectrum, by frozen waves, found no imaginary mode at its own wavevectors.", "The remaining notes are on the crystal's structure and ground state.", "The crystal's relaxation moved far from the starting structure.", "The ground state's bands, in r²SCAN+rVV10, touch or overlap only slightly, and that functional can close a real gap."]}, "run_times": {"this_property": ["r²SCAN+rVV10 finite-difference Γ-point phonons with their ground state (7 atoms, 432 k-points): 2.5 min on 16 vCPUs (AMD EPYC)."]}}